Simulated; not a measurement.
{"material": "amorphous SiO₂/largely crystalline HfO₂ with an oxide layer of 75% Ti and 25% Hg", "family": "dipole layers between amorphous silica and largely crystalline hafnia", "design": {"dopant": "Ti", "codopant": "Hg", "share": 25}, "added_cations_1e14_per_cm2": {"Hg": 1.81, "Ti": 5.44}, "method": "Learned potentials made this structure. NEP89 quenched the two films, and PET-MAD relaxed them, and then, with every mass set to 25 u, melted the middle of the stack at 5000 K, held it at 3200 K for 4.5 ps, cooled it to 1400 K in 9 ps and then to 100 K, and relaxed it. r²SCAN at 500 eV (PAW, Γ point, dipole correction) then relaxed it for up to 12 steps, towards 0.12 eV/Å. Atoms tagged 0 stayed where the potentials put them, and those tagged 2 moved as one body. The undoped stacks' and crystalline oxides' values were calculated beforehand in the DFT code, with the same PAW files. A threshold shift is the vacuum step of a blank, which is the same stack with a layer of HfO₂, less this stack's.", "check_against_measurements": "This method missed its check: for six elements, differences between mean shifts were 0.32 V off, where 0.25 was allowed and predicting no change gives 0.44. That supports a large change's direction, and not its size. The other quantities are unchecked. No measured shift was compared for Hg. Measured with Ti alone, in other stacks: about +0.25 V for 1 nm of its oxide (Maeng et al., Applied Physics Letters 96, 082905, 2010).", "limits": "There is no silicon channel, gate metal or fixed charge, and the layer was put at the interface by hand. The potentials have no explicit long-range electrostatics. PET-MAD's energies favour large dipoles more than r²SCAN's do, so it probably exaggerates differences between layers. The slab's free faces can set its gap. The melt's height is fixed by an assumed volume for each oxide, which the added thickness mostly repeats.", "note": "This is one small glass. Its step scatters from glass to glass by 0.6 to 1.2 V, depending on the layer, so only the mean of many is a prediction. A state's shares are as the DFT code divides it among the atoms, and another division would give other shares.", "zero_of_the_shifts": "The blank only adds HfO₂ to HfO₂, which should shift nothing, yet its vacuum step lies 0.26 ± 0.05 V from that of the stack with no layer, for an unknown cause. So the zero of these shifts is unsure by about that much, and those from the blank were mostly more negative than the measured ones.", "threshold_shift_of_all_cells_V": {"mean": -0.39, "standard_error": 0.068, "cells": 112, "mean_from_the_stack_with_no_layer": -0.12}, "r2SCAN": {"vacuum_step_hafnia_less_silica_eV": -0.973, "slab_gap_eV": 2.603, "highest_filled_state_shares": {"O": 0.95, "Si": 0.0, "Hf": 0.04, "Ti": 0.0, "Hg": 0.0}, "lowest_empty_state_shares": {"O": 0.44, "Si": 0.02, "Hf": 0.01, "Ti": 0.1, "Hg": 0.43}, "threshold_shift_V": -0.671, "largest_force_left_eV_per_angstrom": 0.101, "dopants": {"Hg": {"effective_coordination_number": 1.98, "oxygen_bond_angstrom": 2.046, "share_of_its_oxygens_on_Si": 0.33, "share_of_its_oxygens_on_Hf": 0.0}, "Ti": {"effective_coordination_number": 3.87, "oxygen_bond_angstrom": 1.826, "share_of_its_oxygens_on_Si": 0.05, "share_of_its_oxygens_on_Hf": 0.71}}, "Si_O_Si_bridges": 47, "oxygens_on_one_Si": 2, "O_O_bonds": 0}, "structure_from_the_learned_potentials": {"cell_angstrom": [10.5, 10.5, 29.0], "elements": "O Si Si O O Si Si O O Si O O Si O O O O O Si O O O O O O O O O Si O O Si O O O Si Si O O O Si O O O Si O O Si O O Si Si Si O Si O O O O Si O O Si Si Si O Si Si O O O O O O Hf O Hf Hf O O O O Hf Hf O Hf O O O O O O Hf Hf O O Hf Hf O O Hf O O Hf Hf O O O O Hf Hf O O Hf O O Hf O O O O O Hf O O Hf O Hf O Hf O O O O Hf O O O Hf O O O O Hf O O O O O O O Ti Ti O Ti O O Hg Ti O Ti O O Hg Ti O", "tags": "0111010000010110100011110101010100000000111101111010001110010101110110011122112221212211122212112211221222211112112111221212121112222212112211211111111111111111111111", "positions_angstrom": [[0.079, 10.281, 7.671], [7.981, 3.176, 11.478], [7.037, 5.677, 10.629], [0.743, 3.665, 9.806], [1.404, 2.57, 7.467], [6.599, 3.202, 9.098], [5.028, 10.358, 7.035], [2.867, 2.865, 5.357], [10.083, 4.404, 7.691], [9.795, 4.608, 6.079], [2.537, 8.238, 8.439], [7.903, 2.701, 9.927], [1.362, 2.436, 5.846], [8.896, 8.551, 11.678], [4.198, 0.325, 10.839], [9.0, 10.304, 5.512], [7.546, 7.077, 10.034], [5.268, 10.115, 8.614], [1.043, 3.939, 8.267], [8.203, 4.44, 5.728], [8.601, 9.203, 9.149], [5.715, 6.066, 11.52], [1.053, 2.124, 11.871], [0.609, 8.907, 10.158], [4.459, 1.349, 6.732], [0.128, 10.298, 12.326], [0.972, 0.906, 5.455], [4.52, 8.171, 10.301], [0.024, 10.211, 6.033], [1.464, 4.776, 12.024], [4.045, 9.175, 6.502], [4.306, 1.962, 10.995], [6.815, 3.069, 7.511], [0.403, 8.743, 5.512], [2.076, 5.134, 7.872], [9.358, 0.05, 8.723], [3.682, 5.298, 8.094], [0.218, 3.483, 5.319], [10.279, 6.094, 5.629], [7.656, 1.917, 5.392], [4.355, 6.651, 10.842], [0.733, 7.542, 12.419], [8.192, 4.822, 11.418], [3.072, 2.954, 10.579], [0.621, 7.326, 6.252], [3.918, 5.606, 9.672], [6.564, 3.031, 12.204], [5.112, 9.667, 10.147], [6.598, 9.54, 10.818], [2.228, 7.192, 6.042], [10.49, 8.793, 11.672], [4.264, 2.882, 6.203], [7.805, 0.562, 6.257], [8.265, 0.832, 7.802], [10.232, 1.208, 11.569], [5.372, 2.398, 9.827], [6.505, 4.801, 9.376], [6.435, 10.212, 6.253], [4.238, 3.925, 7.46], [1.618, 6.366, 11.675], [4.31, 6.599, 7.34], [1.25, 6.491, 10.094], [3.308, 7.849, 7.051], [1.635, 3.443, 11.112], [1.132, 7.777, 9.103], [9.901, 0.866, 10.023], [7.058, 3.302, 5.94], [7.863, 8.598, 10.435], [3.17, 6.727, 11.939], [5.545, 3.432, 5.323], [0.199, 7.421, 7.837], [5.796, 2.36, 14.974], [9.736, 5.611, 17.855], [8.844, 0.56, 16.248], [4.254, 3.776, 22.156], [0.372, 3.779, 23.63], [5.912, 8.972, 19.56], [3.337, 7.328, 18.112], [5.669, 5.531, 21.673], [3.14, 5.526, 21.867], [2.814, 0.275, 23.678], [2.302, 2.038, 18.202], [6.917, 2.025, 23.256], [0.572, 5.605, 19.499], [8.391, 5.527, 21.868], [6.918, 9.025, 23.256], [7.96, 7.2, 16.569], [7.338, 9.15, 18.071], [3.596, 3.63, 16.362], [8.063, 7.275, 23.68], [5.623, 3.779, 23.628], [5.667, 2.029, 21.67], [3.188, 3.887, 18.448], [1.669, 9.024, 23.257], [4.067, 4.602, 13.836], [9.781, 3.798, 19.973], [1.668, 5.525, 23.258], [4.255, 7.277, 22.157], [9.813, 9.029, 18.07], [3.595, 6.849, 16.11], [1.668, 2.026, 23.256], [0.372, 0.279, 23.629], [1.752, 3.887, 19.857], [9.506, 3.776, 22.156], [9.504, 7.278, 22.156], [0.372, 7.281, 23.632], [0.418, 2.03, 21.672], [9.064, 2.172, 12.177], [9.81, 0.35, 19.985], [7.851, 5.351, 15.817], [5.925, 5.474, 19.527], [3.141, 9.025, 21.868], [7.514, 1.985, 18.178], [8.502, 3.715, 18.386], [8.064, 0.275, 23.678], [1.837, 7.238, 19.622], [8.524, 0.226, 18.389], [4.528, 3.694, 20.007], [2.813, 7.273, 23.68], [3.14, 2.028, 21.867], [7.09, 3.785, 19.918], [8.39, 9.027, 21.868], [3.292, 0.191, 18.324], [2.814, 3.775, 23.681], [9.782, 7.278, 19.969], [9.504, 0.277, 22.155], [4.537, 0.268, 19.994], [6.057, 1.986, 19.664], [4.435, 5.532, 18.213], [4.253, 0.277, 22.155], [5.622, 0.28, 23.628], [0.419, 5.531, 21.673], [8.39, 2.027, 21.866], [5.622, 7.28, 23.631], [0.713, 8.971, 19.538], [0.419, 9.03, 21.672], [2.073, 9.099, 17.924], [4.578, 9.004, 18.056], [6.919, 5.525, 23.257], [5.669, 9.029, 21.673], [4.576, 7.303, 20.0], [7.102, 7.148, 19.47], [8.064, 3.775, 23.68], [0.817, 2.006, 19.626], [3.543, 0.614, 16.142], [7.077, 0.235, 19.918], [10.121, 2.065, 17.94], [1.862, 5.459, 17.784], [6.658, 4.941, 14.345], [7.04, 4.938, 17.696], [1.572, 5.072, 15.051], [3.302, 5.247, 15.366], [8.478, 7.612, 18.198], [8.809, 3.472, 16.189], [4.569, 2.048, 16.243], [4.87, 1.921, 18.02], [0.846, 1.205, 15.047], [0.838, 9.664, 15.535], [9.835, 1.943, 16.098], [0.771, 7.723, 15.914], [0.408, 6.026, 16.12], [1.826, 0.216, 19.83], [4.254, 2.124, 12.659], [2.575, 1.629, 13.856], [5.612, 3.636, 13.68], [9.572, 5.758, 14.988]]}, "structure_after_r2SCAN": {"cell_angstrom": [10.5, 10.5, 29.0], "elements": "O Si Si O O Si Si O O Si O O Si O O O O O Si O O O O O O O O O Si O O Si O O O Si Si O O O Si O O O Si O O Si O O Si Si Si O Si O O O O Si O O Si Si Si O Si Si O O O O O O Hf O Hf Hf O O O O Hf Hf O Hf O O O O O O Hf Hf O O Hf Hf O O Hf O O Hf Hf O O O O Hf Hf O O Hf O O Hf O O O O O Hf O O Hf O Hf O Hf O O O O Hf O O O Hf O O O O Hf O O O O O O O Ti Ti O Ti O O Hg Ti O Ti O O Hg Ti O", "tags": "0111010000010110100011110101010100000000111101111010001110010101110110011122112221212211122212112211221222211112112111221212121112222212112211211111111111111111111111", "positions_angstrom": [[0.079, 10.281, 7.671], [8.184, 3.194, 11.411], [7.088, 5.667, 10.618], [0.892, 3.61, 9.815], [1.404, 2.57, 7.467], [6.686, 3.174, 9.106], [5.028, 10.358, 7.035], [2.867, 2.865, 5.357], [10.083, 4.404, 7.691], [9.795, 4.608, 6.079], [2.537, 8.238, 8.439], [8.054, 2.731, 9.86], [1.362, 2.436, 5.846], [8.923, 8.495, 11.673], [4.232, 0.297, 10.847], [9.0, 10.304, 5.512], [7.593, 7.053, 9.986], [5.268, 10.115, 8.614], [1.043, 3.939, 8.267], [8.203, 4.44, 5.728], [8.615, 9.202, 9.15], [5.778, 6.079, 11.506], [1.267, 1.999, 11.818], [0.622, 8.863, 10.167], [4.459, 1.349, 6.732], [0.161, 10.26, 12.316], [0.972, 0.906, 5.455], [4.534, 8.146, 10.281], [0.024, 10.211, 6.033], [1.524, 4.728, 12.039], [4.045, 9.175, 6.502], [4.464, 1.92, 11.042], [6.815, 3.069, 7.511], [0.403, 8.743, 5.512], [2.076, 5.134, 7.872], [9.358, 0.05, 8.723], [3.682, 5.298, 8.094], [0.218, 3.483, 5.319], [10.279, 6.094, 5.629], [7.656, 1.917, 5.392], [4.402, 6.628, 10.838], [0.773, 7.497, 12.424], [8.284, 4.846, 11.384], [3.278, 3.0, 10.718], [0.621, 7.326, 6.252], [3.952, 5.588, 9.664], [6.8, 2.918, 12.156], [5.134, 9.639, 10.144], [6.62, 9.494, 10.809], [2.228, 7.192, 6.042], [10.517, 8.751, 11.685], [4.264, 2.882, 6.203], [7.805, 0.562, 6.257], [8.265, 0.832, 7.802], [10.389, 1.178, 11.532], [5.516, 2.31, 9.846], [6.538, 4.759, 9.401], [6.435, 10.212, 6.253], [4.238, 3.925, 7.46], [1.661, 6.32, 11.678], [4.31, 6.599, 7.34], [1.288, 6.454, 10.094], [3.308, 7.849, 7.051], [1.775, 3.391, 11.141], [1.145, 7.745, 9.109], [9.966, 0.84, 10.006], [7.058, 3.302, 5.94], [7.892, 8.564, 10.429], [3.217, 6.679, 11.934], [5.545, 3.432, 5.323], [0.199, 7.421, 7.837], [6.318, 1.688, 14.901], [10.653, 4.998, 18.04], [9.718, -0.032, 16.48], [5.18, 3.201, 22.359], [1.298, 3.204, 23.833], [6.821, 8.406, 19.766], [4.231, 6.779, 18.355], [6.596, 4.956, 21.876], [4.066, 4.951, 22.071], [3.74, -0.3, 23.882], [3.223, 1.485, 18.435], [7.844, 1.45, 23.459], [1.483, 5.025, 19.703], [9.317, 4.951, 22.071], [7.845, 8.449, 23.46], [8.867, 6.61, 16.764], [8.23, 8.576, 18.269], [4.458, 3.061, 16.551], [8.989, 6.699, 23.883], [6.549, 3.204, 23.831], [6.593, 1.454, 21.874], [4.084, 3.332, 18.649], [2.595, 8.448, 23.461], [4.844, 4.382, 14.086], [10.702, 3.218, 20.174], [2.595, 4.95, 23.462], [5.182, 6.701, 22.36], [10.706, 8.463, 18.288], [4.37, 6.387, 16.349], [2.595, 1.45, 23.459], [1.299, -0.296, 23.833], [2.676, 3.33, 20.08], [10.432, 3.201, 22.359], [10.431, 6.702, 22.36], [1.298, 6.705, 23.835], [1.344, 1.454, 21.876], [9.31, 2.253, 12.104], [10.724, -0.204, 20.186], [8.7, 4.753, 16.007], [6.829, 4.902, 19.717], [4.067, 8.45, 22.071], [8.425, 1.417, 18.406], [9.396, 3.147, 18.61], [8.99, -0.301, 23.882], [2.742, 6.662, 19.844], [9.419, -0.35, 18.608], [5.451, 3.102, 20.171], [3.74, 6.698, 23.884], [4.066, 1.452, 22.07], [7.999, 3.22, 20.127], [9.316, 8.451, 22.071], [4.183, -0.384, 18.535], [3.741, 3.2, 23.885], [10.691, 6.691, 20.158], [10.43, -0.298, 22.358], [5.449, -0.279, 20.197], [6.937, 1.407, 19.838], [5.343, 4.97, 18.376], [5.18, -0.299, 22.358], [6.548, -0.295, 23.832], [1.346, 4.955, 21.877], [9.317, 1.452, 22.069], [6.548, 6.704, 23.835], [1.611, 8.4, 19.748], [1.345, 8.454, 21.875], [2.954, 8.518, 18.135], [5.478, 8.442, 18.275], [7.845, 4.95, 23.461], [6.595, 8.454, 21.876], [5.495, 6.72, 20.202], [8.005, 6.58, 19.672], [8.991, 3.2, 23.884], [1.724, 1.446, 19.833], [4.247, 0.006, 16.369], [7.981, -0.341, 20.122], [11.036, 1.516, 18.124], [2.769, 4.882, 17.988], [7.473, 4.272, 14.575], [7.946, 4.391, 17.914], [2.384, 4.459, 15.305], [4.099, 4.757, 15.688], [9.365, 7.047, 18.392], [9.619, 2.89, 16.394], [5.31, 1.409, 16.37], [5.805, 1.261, 18.124], [1.619, 0.664, 15.198], [1.73, 9.117, 15.785], [10.666, 1.378, 16.31], [1.568, 7.166, 16.13], [1.219, 5.46, 16.316], [2.729, -0.353, 20.032], [4.562, 1.997, 12.7], [3.075, 1.325, 13.92], [6.203, 3.212, 13.865], [10.408, 5.153, 15.153]]}, "run_times": ["melt and quench of 2 cells with the learned potential PET-MAD, 64 runs (166 atoms): 3,304 to 5,383 s each on 4 vCPUs (AMD EPYC, Intel Xeon).", "r²SCAN relaxation, 123 runs (166 atoms): 114 to 1,283 s each on 16 vCPUs (AMD EPYC, Intel Xeon).", "HSE06 single point, 4 runs (166 atoms): 434 to 530 s each on 16 vCPUs (AMD EPYC)."]}